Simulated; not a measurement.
{"formula": "MnNiSi2", "space_group": "P2_1", "property": "magnetic moments under pressure", "method": {"name": "r²SCAN, from cells of slightly less and more volume with the shape and atoms relaxed, at 0 K", "program": "dft", "known_error": "In our tests of r²SCAN on three strongly magnetic metals, the net moment's fall with pressure was within 12% of the measured one in two of them, but three times too small in YFe₂, and in 29 crystals whose d ln m/d ln V was 1 or more, another meta-GGA found no magnetic order in half, and typically differed by a factor of two in the rest."}, "notes": ["The remaining notes are on the crystal's structure and ground state.", "A non-collinear magnetic order, of which none was calculated, may be lower.", "r²SCAN can give a metal moments that are too large, or that the real one lacks, and can choose the wrong order."], "values": {"log_moment_slope_with_log_volume": 2.91, "hydrostatic_bulk_modulus_GPa": 184}, "structure": {"cell": {"a": 4.489, "b": 4.448, "c": 4.513, "beta": 90.17}, "sites": [["Mn", "2a", 0.1355, 0, 0.396], ["Ni", "2a", 0.3609, 0.2842, 0.9003], ["Si", "2a", 0.1543, 0.8025, 0.9073], ["Si", "2a", 0.3547, 0.4866, 0.4106]], "relaxed_in": "r²SCAN", "starting_structure": "a calculated one from the Materials Project"}, "ground_state": {"method": "r²SCAN", "program": "dft", "energy_above_hull_meV_per_atom": 29, "magnetic_order": "antiferromagnetic"}, "notes_on_the_results": {"notes": ["With 2% less and more volume (steps of 0.02 in ln V), and the shape and atoms relaxed, in the same magnetic order, the pressure changes by +3.90 and −3.47 GPa, which is a bulk modulus of 184 GPa. Each 1% of volume changes a by 0.33%, b by 0.30% and c by 0.37%, and the angles too.", "The integral of the spin density's size, which is 0.53 μB per atom, changes by −5.71% when squeezed and by +5.92% when stretched, so d ln m/d ln V is 2.91."]}, "run_times": {"this_property": ["r²SCAN relaxation in a fixed cell, 7 runs (16 atoms, 486 k-points, spin-polarised): from 41 s (1 step) to 81 s (4 steps) on 16 vCPUs (AMD EPYC), summing to 7.1 min."]}}